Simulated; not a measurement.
{"material": "amorphous Sc₂O₃", "defect": "interstitial O", "method": "These results are calculated by density functional theory, in the hybrid HSE06 unless a key names another functional. The film is modelled by 6 periodic cells, with no surface, which were chosen from 11 for a low energy and a wide gap. First the learned potential PET-MAD-S 1.6 quenched them from the melt at about 300 K/ps, with springs to keep hot anions from pairing. r²SCAN then aged each by keeping whichever of over 100 local disturbances lowered it, and r²SCAN+rVV10 relaxed it to zero stress. Plain r²SCAN then relaxed its atoms once more. Each site is a random hollow of a cell. The film only relaxes about the defect, and isn't melted or annealed with it. The search can move the defect by a bond or more, and to another place at each charge. Our plane-wave PAW DFT code relaxed each charge at fixed volume and spin, first in r²SCAN (500 eV) from distorted starts and from the neighbouring charges' structures, and then in HSE06 (450 eV) from the best of those, at Γ. Spin–orbit coupling and zero-point motion are left out. Charged cells have Kumagai and Oba's correction, and vertical levels that of Gake et al., both in our own code, with the film's dielectric constants from perturbation theory in r²SCAN, at Γ in one to three of its cells.", "known_error": "In our tests, mostly on vacancies, H and main-group guests in oxides and nitrides, a site's thermodynamic level in HSE06 moved by 0.05 eV in VASP at the same structures (root mean square), by 0.2 in a cell four times as large, and by 0.2 with 60% more starts, which moved a mean of six sites by 0.1. Most hardly moved, and a few by 1 eV or more. Those starts moved HSE06's vertical levels by 0.4 eV, and formation energies in both HSE06 and r²SCAN by 0.2, apart from two sites in Si₃N₄. Where we compared them, HSE06's gaps of such cells lay from about 1.5 eV under measured ones (SiO₂ and AlN) to about 1 over (Nb₂O₅), so whether a level near an edge is in a real film's gap isn't settled.", "check_against_measurements": "In HSE06, eleven vertical levels in amorphous oxides were 0.9 eV from measured absorption, photoemission and detrapping energies (root mean square), which misses our bar of 0.6, though an absorption also has the attraction that these leave out. The error in a change was 1.2 eV, against 2.1 for predicting none. HSE06's thermodynamic levels in two silicate glasses failed against redox potentials in melts: under 80% of pairs were in order, and changes were worse than predicting none. A melt compensates each charge and these cells don't, and the errors follow the defect's charge, by about 1 eV for each unit.", "definitions": "A level is the Fermi level at which two relaxed charges are equal in energy, whatever barrier lies between them. A vertical level keeps the atoms of its first charge, and has no attraction between electron and hole. Each method's edges are its own highest filled and lowest empty levels of the same cell with nothing added. They can be tail states, and they and the film's own traps can lie on the miscoordinated atoms that a fast quench leaves. U is the level at which a charge gains an electron less that at which it loses one. It is given only at sites where every carrier is on or beside the defect, so its mean needn't be the difference of the mean levels. A carrier counts as spread if under about half of it lies in a sphere of 15 atoms' volume. So small a cell can't hold a shallow, hydrogen-like state. A state with no unpaired electron is spin-restricted. Each method has its own state of each charge, which is the lowest that it found, except that one with a spread carrier has to be 0.7 eV lower to count, and one with a carrier trapped elsewhere 0.5 eV. Charges that weren't tried can be lower, as the film itself can trap further carriers. A bond is any contact within 0.45 Å of the covalent radii's sum that no third atom bridges at over 80°. Formation energies have the Fermi level at the method's own valence edge, and exchange atoms with O₂ molecules. They leave out what the glass itself gained, where undoing the defect shows a gain. An atom's spin or share is that in its Voronoi cell.", "charges_tried": ["+1", "0", "−1", "−2"], "site": "6 of 6", "place_angstrom": [2.24, 4.87, 10.63], "the_host_cells_atoms_by_number_of_bonds_in_r2scan": {"O": {"3": 11, "4": 47, "5": 5}, "Sc": {"5": 11, "6": 26, "7": 5}}, "structure_before_relaxing_made_from_the_r2scan_host": {"lattice_angstrom": [[10.749, 0.004, 0.119], [0.006, 10.828, -0.389], [0.119, -0.389, 11.073]], "positions_angstrom": {"O1": [7.87, 3.09, 1.65], "O2": [8.05, 6.37, 4.39], "O3": [10.41, 5.9, 5.78], "O4": [9.61, 8.1, 2.52], "O5": [0.47, 0.42, 10.65], "O6": [5.82, 0.09, 9.94], "O7": [10.68, 8.54, 6.09], "O8": [8.49, 8.98, 4.66], "O9": [9.65, 0.44, 4.93], "O10": [7.33, 9.63, 2.13], "O11": [8.49, 6.71, 7.61], "O12": [3.04, 10.02, 10.82], "O13": [5.06, 10.69, 5.31], "O14": [1.41, 7.15, 3.74], "O15": [2.46, 1.36, 5.03], "O16": [10.0, 0.78, 2.23], "O17": [8.26, 1.19, 7.16], "O18": [8.86, 2.32, 9.85], "O19": [8.72, 3.81, 4.57], "O20": [0.76, 10.02, 3.03], "O21": [8.19, 4.95, 10.36], "O22": [0.47, 8.38, 8.57], "O23": [3.87, 9.91, 2.3], "O24": [2.87, 8.77, 5.28], "O25": [8.31, 9.67, 8.05], "O26": [4.74, 6.94, 1.35], "O27": [3.66, 5.22, 3.93], "O28": [5.63, 8.47, 4.0], "O29": [10.45, 9.1, -0.01], "O30": [10.24, 5.45, 3.1], "O31": [7.9, 7.93, 10.43], "O32": [3.59, 4.81, 8.78], "O33": [10.65, 6.36, 0.24], "O34": [5.71, 0.81, 1.76], "O35": [0.77, 2.86, 8.81], "O36": [5.37, 4.53, 0.22], "O37": [4.52, 6.53, 6.08], "O38": [5.31, 8.5, 7.76], "O39": [2.96, -0.4, 8.24], "O40": [6.33, 2.83, 9.13], "O41": [6.06, 6.21, 9.04], "O42": [3.1, 2.01, 10.81], "O43": [4.62, 3.0, 5.43], "O44": [2.4, 5.02, 1.35], "O45": [8.42, 0.02, 10.83], "O46": [0.68, 5.55, 8.78], "O47": [0.11, 0.12, 7.93], "O48": [1.96, 4.44, 5.77], "O49": [3.23, 2.32, 8.07], "O50": [1.15, 3.18, 3.33], "O51": [1.83, 8.14, 1.21], "O52": [6.68, 4.62, 6.57], "O53": [9.13, 4.09, 7.77], "O54": [2.13, 7.05, 7.15], "O55": [10.56, 2.51, 5.88], "O56": [5.52, 8.52, 10.67], "O57": [10.68, 3.56, 0.59], "O58": [6.91, 1.3, 4.12], "O59": [7.58, 6.55, 1.63], "O60": [3.23, 7.63, 9.7], "O61": [6.18, 4.54, 3.26], "O62": [4.07, 2.88, 2.43], "O63": [1.91, 1.2, 2.07], "Sc64": [10.06, 7.41, 4.41], "Sc65": [0.09, 4.18, 4.66], "Sc66": [9.51, 1.89, 0.65], "Sc67": [7.46, 0.83, 9.07], "Sc68": [2.32, 8.95, 3.33], "Sc69": [8.28, 4.92, 2.87], "Sc70": [6.18, 2.53, 2.78], "Sc71": [9.14, 7.6, 0.65], "Sc72": [4.33, 9.62, 9.21], "Sc73": [4.37, 3.19, 9.66], "Sc74": [5.67, 10.42, 3.31], "Sc75": [9.24, 10.09, 2.96], "Sc76": [8.39, 1.95, 5.29], "Sc77": [3.9, 1.34, 6.37], "Sc78": [4.17, 6.64, 8.16], "Sc79": [3.02, 3.25, 4.24], "Sc80": [0.97, 10.42, 0.84], "Sc81": [5.35, 4.88, 5.12], "Sc82": [6.25, 6.8, 0.02], "Sc83": [10.0, 2.2, 7.77], "Sc84": [7.33, 7.86, 3.26], "Sc85": [7.17, 3.7, -0.13], "Sc86": [10.22, 4.27, 10.02], "Sc87": [0.98, 6.3, 1.9], "Sc88": [4.82, 8.74, 5.77], "Sc89": [7.22, 7.95, 8.52], "Sc90": [1.62, 9.13, 6.96], "Sc91": [6.76, 10.26, 0.19], "Sc92": [7.28, 4.61, 8.44], "Sc93": [1.68, 3.15, 1.28], "Sc94": [10.01, 9.87, 9.41], "Sc95": [1.87, 1.11, 9.23], "Sc96": [1.27, 7.26, 10.09], "Sc97": [8.44, 5.31, 6.04], "Sc98": [4.36, 5.07, 1.99], "Sc99": [3.74, 8.54, 0.66], "Sc100": [0.73, 1.2, 3.98], "Sc101": [2.01, 4.13, 7.79], "Sc102": [3.73, 1.02, 1.32], "Sc103": [9.27, 10.05, 6.22], "Sc104": [10.61, 6.81, 7.54], "Sc105": [2.6, 6.42, 5.29], "O106": [2.24, 4.87, 10.63]}}, "gap_in_hse06_ev": 5.51, "gap_in_r2scan_ev": 4.24, "levels": [{"charges": "+1/0", "above_valence_edge_in_hse06_ev": 0.97, "below_conduction_edge_in_hse06_ev": 4.54, "above_valence_edge_in_r2scan_ev": 0.25}, {"charges": "0/−1", "above_valence_edge_in_hse06_ev": 2.34, "below_conduction_edge_in_hse06_ev": 3.17, "above_valence_edge_in_r2scan_ev": 1.31}, {"charges": "−1/−2", "above_valence_edge_in_hse06_ev": 1.33, "below_conduction_edge_in_hse06_ev": 4.18, "above_valence_edge_in_r2scan_ev": 0.66}, {"charges": "0/−2", "above_valence_edge_in_hse06_ev": 1.84, "below_conduction_edge_in_hse06_ev": 3.67, "above_valence_edge_in_r2scan_ev": 0.99}], "vertical_levels": [{"from_charge": "+1", "to_charge": "0", "above_valence_edge_in_hse06_ev": 2.68, "below_conduction_edge_in_hse06_ev": 2.83}, {"from_charge": "0", "to_charge": "−1", "above_valence_edge_in_hse06_ev": 5.76, "below_conduction_edge_in_hse06_ev": -0.25, "notes_on_hse06": ["Here it lies within the conduction band."]}, {"from_charge": "−1", "to_charge": "−2", "above_valence_edge_in_hse06_ev": 3.23, "below_conduction_edge_in_hse06_ev": 2.28}], "u_by_charge_in_hse06_ev": {"0": 1.37, "−1": -1.01}, "states_in_hse06": [{"charge": "+1", "unpaired_electrons": 1, "carriers": "on or beside the defect", "lowest_of_the_charges_tried_at_fermi_levels": "below 0.97 eV", "formation_energy_in_hse06_ev": -0.8, "formation_energy_in_r2scan_ev": -0.35, "correction_included_in_hse06_ev": 0.15, "bonds_of_the_added_O": "Sc at 2.04, Sc at 2.09, Sc at 2.17, Sc at 2.29 Å", "O_atoms_that_moved_over_1.2_angstrom_and_may_have_moved_the_defect": 4, "new_bonds_between_anions": ["O13–O15 at 1.32 Å"], "atoms_with_most_spin": [{"atom": "O13", "spin": 0.58, "from_the_added_atom_angstrom": 5.3, "bonds": "O at 1.32, Sc at 2.39, Sc at 2.70 Å"}, {"atom": "O15", "spin": 0.36, "from_the_added_atom_angstrom": 5.6, "bonds": "O at 1.32, Sc at 2.29, Sc at 2.42, Sc at 2.48 Å"}], "unpaired_electrons_tried_in_either_method": [1, 3], "starts": {"HSE06": 1, "r²SCAN": 33}, "largest_force_ev_per_angstrom": 0.013, "relaxed_positions_of_atoms_that_moved_over_0.15_angstrom": {"O2": [7.48, 6.17, 4.42], "O4": [9.93, 7.94, 2.55], "O6": [5.31, 0.09, 6.95], "O7": [10.75, 8.5, 6.24], "O8": [8.71, 8.76, 4.57], "O9": [10.0, 0.09, 5.01], "O11": [8.52, 6.89, 7.56], "O12": [3.28, 10.0, 10.94], "O13": [3.47, 11.22, 4.11], "O14": [1.56, 7.29, 3.75], "O15": [2.72, 1.3, 5.09], "O16": [9.73, 1.3, 2.97], "O17": [8.25, 1.03, 6.68], "O18": [8.03, 2.12, 9.06], "O20": [0.98, 10.07, 2.83], "O21": [8.12, 4.35, 10.36], "O22": [0.38, 8.36, 8.97], "O23": [4.09, 9.41, 2.34], "O24": [2.94, 8.9, 5.5], "O25": [8.11, 9.76, 8.0], "O26": [4.84, 6.65, 1.02], "O27": [3.72, 5.41, 3.9], "O28": [5.9, 8.83, 4.32], "O29": [10.01, 9.8, 0.76], "O31": [8.3, 8.44, 10.29], "O32": [3.35, 4.88, 8.83], "O33": [10.55, 6.47, 0.17], "O35": [0.44, 2.86, 8.78], "O36": [5.42, 4.03, -0.04], "O38": [5.41, 8.44, 7.89], "O39": [2.77, -0.44, 8.58], "O40": [5.61, 2.63, 8.21], "O41": [6.22, 6.03, 9.19], "O42": [5.82, 0.45, 10.08], "O43": [4.83, 3.18, 5.15], "O44": [2.27, 5.13, 1.36], "O45": [8.38, 0.46, 11.05], "O46": [0.53, 5.48, 8.74], "O47": [-0.05, 0.1, 8.03], "O49": [2.93, 2.38, 7.93], "O51": [1.84, 8.11, 0.77], "O52": [6.52, 4.84, 6.68], "O53": [8.96, 4.05, 7.56], "O54": [2.02, 7.08, 7.3], "O55": [10.58, 2.43, 5.74], "O56": [5.67, 8.68, 10.57], "O59": [7.73, 6.61, 1.56], "O60": [3.44, 7.65, 9.59], "O61": [6.09, 4.6, 2.96], "O62": [3.94, 2.98, 2.39], "Sc64": [10.3, 7.4, 4.48], "Sc66": [9.6, 1.79, 1.09], "Sc67": [6.89, 0.62, 8.2], "Sc68": [2.54, 9.1, 3.51], "Sc70": [6.03, 2.59, 2.91], "Sc71": [9.18, 7.87, 0.69], "Sc73": [4.14, 3.18, 9.53], "Sc74": [5.82, 10.41, 3.06], "Sc75": [9.57, 9.94, 2.87], "Sc76": [8.65, 1.75, 4.82], "Sc77": [4.5, 1.9, 6.71], "Sc78": [4.44, 6.53, 8.22], "Sc79": [3.08, 3.56, 4.29], "Sc80": [1.25, 10.26, 0.7], "Sc81": [5.57, 5.21, 4.97], "Sc82": [6.45, 5.91, 0.05], "Sc83": [9.71, 2.16, 7.66], "Sc85": [7.01, 2.62, -0.22], "Sc86": [10.14, 4.32, 10.16], "Sc87": [0.87, 6.51, 1.85], "Sc88": [4.91, 8.94, 6.01], "Sc89": [7.24, 7.92, 8.67], "Sc90": [1.62, 9.12, 7.22], "Sc92": [7.18, 4.06, 8.43], "Sc94": [9.76, 9.95, 9.6], "Sc95": [1.56, 1.12, 9.17], "Sc96": [1.57, 6.95, 9.84], "Sc97": [8.32, 5.37, 6.13], "Sc99": [3.94, 8.39, 0.54], "Sc101": [1.79, 4.13, 7.76], "Sc102": [3.73, 1.27, 1.08], "Sc105": [2.64, 6.56, 5.42], "O106": [2.91, 2.11, 10.74]}}, {"charge": "0", "unpaired_electrons": 0, "carriers": "on or beside the defect", "lowest_of_the_charges_tried_at_fermi_levels": "above 0.97 eV and below 1.84 eV", "formation_energy_in_hse06_ev": 0.18, "formation_energy_in_r2scan_ev": -0.1, "bonds_of_the_added_O": "Sc at 2.06, Sc at 2.10, Sc at 2.19, Sc at 2.32 Å", "O_atoms_that_moved_over_1.2_angstrom_and_may_have_moved_the_defect": 5, "new_bonds_between_anions": ["O13–O15 at 1.46 Å"], "unpaired_electrons_tried_in_either_method": [0, 2], "starts": {"HSE06": 2, "r²SCAN": 37}, "largest_force_ev_per_angstrom": 0.016, "relaxed_positions_of_atoms_that_moved_over_0.15_angstrom": {"O2": [7.45, 6.18, 4.44], "O4": [9.93, 7.96, 2.55], "O6": [5.32, 0.05, 6.89], "O7": [10.73, 8.52, 6.25], "O8": [8.72, 8.78, 4.59], "O9": [10.03, 0.11, 5.02], "O11": [8.51, 6.93, 7.54], "O12": [3.27, 10.0, 10.96], "O13": [3.6, 11.25, 3.82], "O14": [1.57, 7.37, 3.77], "O15": [2.79, 1.35, 5.0], "O16": [9.74, 1.31, 2.96], "O17": [8.26, 1.06, 6.69], "O18": [7.97, 2.16, 9.17], "O20": [0.99, 10.1, 2.8], "O21": [8.27, 4.75, 10.22], "O22": [0.35, 8.38, 8.98], "O23": [4.14, 9.31, 2.32], "O24": [2.93, 8.93, 5.53], "O25": [8.1, 9.8, 8.02], "O26": [4.84, 6.62, 0.96], "O27": [3.71, 5.43, 3.94], "O28": [5.89, 8.86, 4.34], "O29": [9.99, 9.76, 0.75], "O31": [8.28, 8.4, 10.32], "O32": [3.42, 4.8, 8.74], "O33": [10.61, 6.5, 0.19], "O35": [0.44, 2.87, 8.77], "O36": [5.62, 4.02, -0.41], "O37": [4.52, 6.7, 6.1], "O38": [5.39, 8.46, 7.9], "O39": [2.75, -0.45, 8.61], "O40": [5.62, 2.55, 7.99], "O41": [6.2, 6.11, 9.19], "O42": [5.7, 0.54, 10.01], "O43": [4.89, 3.17, 5.04], "O44": [2.26, 5.18, 1.39], "O45": [8.34, 0.39, 11.11], "O47": [-0.05, 0.12, 8.03], "O49": [2.91, 2.33, 7.85], "O51": [1.83, 8.14, 0.76], "O52": [6.48, 4.88, 6.73], "O53": [8.9, 4.02, 7.55], "O54": [2.0, 7.1, 7.28], "O56": [5.65, 8.73, 10.59], "O59": [7.72, 6.63, 1.6], "O60": [3.43, 7.63, 9.58], "O61": [6.07, 4.63, 2.94], "O62": [3.93, 3.05, 2.32], "O63": [1.84, 1.27, 1.89], "Sc64": [10.3, 7.42, 4.49], "Sc66": [9.54, 1.87, 1.1], "Sc67": [6.84, 0.69, 8.14], "Sc68": [2.61, 9.25, 3.55], "Sc70": [5.98, 2.62, 2.98], "Sc71": [9.19, 7.81, 0.69], "Sc73": [4.19, 3.06, 9.38], "Sc74": [5.71, 10.47, 3.14], "Sc75": [9.58, 9.96, 2.87], "Sc76": [8.67, 1.76, 4.81], "Sc77": [4.41, 1.78, 6.53], "Sc78": [4.44, 6.52, 8.21], "Sc79": [3.05, 3.5, 4.28], "Sc80": [1.22, 10.29, 0.69], "Sc81": [5.56, 5.21, 4.99], "Sc82": [6.48, 5.92, 0.0], "Sc83": [9.7, 2.18, 7.67], "Sc84": [7.36, 7.9, 3.41], "Sc85": [6.85, 2.37, -0.17], "Sc86": [10.19, 4.38, 10.16], "Sc87": [0.9, 6.57, 1.88], "Sc88": [4.89, 8.92, 6.02], "Sc90": [1.61, 9.13, 7.2], "Sc91": [6.91, 10.22, 0.29], "Sc92": [7.14, 4.04, 8.51], "Sc94": [9.72, 9.95, 9.62], "Sc95": [1.54, 1.12, 9.16], "Sc96": [1.54, 6.99, 9.85], "Sc97": [8.29, 5.38, 6.17], "Sc98": [4.2, 5.12, 2.02], "Sc99": [3.92, 8.37, 0.53], "Sc101": [1.81, 4.11, 7.74], "Sc102": [3.7, 1.28, 1.1], "Sc104": [10.51, 6.91, 7.6], "Sc105": [2.63, 6.58, 5.41], "O106": [2.94, 2.12, 10.71]}}, {"charge": "−1", "unpaired_electrons": 1, "carriers": "on or beside the defect", "formation_energy_in_hse06_ev": 2.52, "formation_energy_in_r2scan_ev": 1.21, "correction_included_in_hse06_ev": 0.02, "bonds_of_the_added_O": "Sc at 2.08, Sc at 2.10, Sc at 2.16, Sc at 2.27 Å", "O_atoms_that_moved_over_1.2_angstrom_and_may_have_moved_the_defect": 5, "atoms_with_most_spin": [{"atom": "O15", "spin": 0.56, "from_the_added_atom_angstrom": 5.6, "bonds": "Sc at 2.10, Sc at 2.14, Sc at 2.17 Å"}, {"atom": "O13", "spin": 0.4, "from_the_added_atom_angstrom": 5.9, "bonds": "Sc at 2.06, Sc at 2.19, Sc at 2.27, Sc at 2.65 Å"}], "unpaired_electrons_tried_in_either_method": [1], "starts": {"HSE06": 1, "r²SCAN": 41}, "largest_force_ev_per_angstrom": 0.016, "relaxed_positions_of_atoms_that_moved_over_0.15_angstrom": {"O2": [7.42, 6.15, 4.44], "O4": [10.01, 7.97, 2.56], "O6": [5.21, -0.06, 7.29], "O7": [10.71, 8.5, 6.28], "O8": [8.74, 8.74, 4.6], "O9": [10.02, 0.1, 5.04], "O10": [7.48, 9.55, 2.17], "O11": [8.5, 6.94, 7.55], "O12": [3.28, 10.0, 10.84], "O13": [4.12, 10.92, 4.4], "O14": [1.61, 7.4, 3.76], "O15": [2.57, 1.55, 5.1], "O16": [9.76, 1.3, 2.95], "O17": [8.23, 1.06, 6.7], "O18": [7.97, 2.18, 9.21], "O20": [1.07, 10.13, 2.85], "O21": [8.31, 4.76, 10.23], "O22": [0.33, 8.35, 8.98], "O23": [4.12, 9.35, 2.24], "O24": [2.9, 8.82, 5.59], "O25": [8.06, 9.82, 8.06], "O26": [4.88, 6.66, 0.96], "O27": [3.71, 5.42, 3.92], "O28": [5.9, 8.8, 4.34], "O29": [10.03, 9.78, 0.77], "O31": [8.3, 8.38, 10.35], "O32": [3.51, 4.7, 8.66], "O35": [0.44, 2.86, 8.75], "O36": [5.66, 4.06, -0.49], "O38": [5.38, 8.38, 7.86], "O39": [2.68, -0.48, 8.6], "O40": [5.66, 2.52, 7.85], "O41": [6.23, 6.12, 9.21], "O42": [5.45, 0.82, 10.07], "O43": [4.89, 3.12, 4.97], "O44": [2.27, 5.18, 1.37], "O45": [8.31, 0.38, 11.11], "O47": [-0.12, 0.12, 8.05], "O49": [2.92, 2.24, 7.83], "O51": [1.86, 8.15, 0.72], "O52": [6.45, 4.92, 6.75], "O53": [8.87, 4.02, 7.53], "O54": [1.96, 7.04, 7.29], "O56": [5.69, 8.86, 10.47], "O59": [7.76, 6.62, 1.62], "O60": [3.46, 7.53, 9.56], "O61": [6.08, 4.62, 2.91], "O62": [3.94, 3.06, 2.26], "O63": [1.96, 1.25, 1.87], "Sc64": [10.35, 7.43, 4.49], "Sc66": [9.55, 1.85, 1.1], "Sc67": [6.84, 0.79, 8.15], "Sc68": [2.71, 9.32, 3.61], "Sc70": [5.93, 2.61, 3.04], "Sc71": [9.23, 7.81, 0.72], "Sc72": [4.44, 9.84, 9.08], "Sc73": [4.27, 2.9, 9.29], "Sc74": [5.68, 10.44, 3.15], "Sc75": [9.62, 9.96, 2.88], "Sc76": [8.66, 1.75, 4.8], "Sc77": [4.31, 1.57, 6.39], "Sc78": [4.49, 6.45, 8.18], "Sc79": [3.02, 3.47, 4.26], "Sc80": [1.28, 10.3, 0.7], "Sc81": [5.54, 5.18, 4.99], "Sc82": [6.52, 5.92, 0.01], "Sc83": [9.69, 2.19, 7.66], "Sc84": [7.38, 7.87, 3.42], "Sc85": [6.84, 2.42, -0.12], "Sc86": [10.22, 4.36, 10.19], "Sc87": [0.95, 6.6, 1.89], "Sc88": [4.87, 8.95, 6.0], "Sc89": [7.22, 7.96, 8.69], "Sc90": [1.6, 9.05, 7.22], "Sc91": [6.98, 10.19, 0.34], "Sc92": [7.12, 4.05, 8.51], "Sc94": [9.73, 9.94, 9.61], "Sc95": [1.52, 1.12, 9.16], "Sc96": [1.56, 6.97, 9.84], "Sc97": [8.27, 5.4, 6.17], "Sc98": [4.21, 5.13, 2.01], "Sc99": [3.95, 8.41, 0.43], "Sc101": [1.86, 4.06, 7.73], "Sc102": [3.8, 1.27, 0.92], "Sc105": [2.63, 6.57, 5.41], "O106": [2.89, 2.14, 10.65]}}, {"charge": "−2", "unpaired_electrons": 0, "lowest_of_the_charges_tried_at_fermi_levels": "above 1.84 eV", "formation_energy_in_hse06_ev": 3.85, "formation_energy_in_r2scan_ev": 1.87, "correction_included_in_hse06_ev": 0.11, "bonds_of_the_added_O": "Sc at 2.09, Sc at 2.11, Sc at 2.16, Sc at 2.25 Å", "O_atoms_that_moved_over_1.2_angstrom_and_may_have_moved_the_defect": 4, "unpaired_electrons_tried_in_either_method": [0], "starts": {"HSE06": 2, "r²SCAN": 20}, "largest_force_ev_per_angstrom": 0.024, "relaxed_positions_of_atoms_that_moved_over_0.15_angstrom": {"O2": [7.44, 6.12, 4.43], "O4": [10.01, 7.98, 2.58], "O6": [5.16, -0.04, 7.42], "O7": [10.72, 8.5, 6.32], "O8": [8.78, 8.76, 4.62], "O9": [10.04, 0.11, 5.08], "O10": [7.53, 9.52, 2.16], "O11": [8.49, 6.95, 7.56], "O12": [3.3, 10.0, 10.83], "O13": [4.32, 10.66, 4.58], "O14": [1.62, 7.41, 3.76], "O15": [2.53, 1.67, 5.09], "O16": [9.76, 1.29, 2.98], "O17": [8.22, 1.06, 6.7], "O18": [7.99, 2.19, 9.22], "O20": [1.1, 10.15, 2.89], "O21": [8.31, 4.76, 10.24], "O22": [0.33, 8.34, 9.0], "O23": [4.13, 9.37, 2.24], "O24": [2.88, 8.77, 5.62], "O25": [8.05, 9.83, 8.07], "O26": [4.88, 6.68, 0.96], "O27": [3.71, 5.42, 3.92], "O28": [5.97, 8.67, 4.33], "O29": [10.06, 9.79, 0.79], "O30": [10.24, 5.55, 3.21], "O31": [8.31, 8.4, 10.35], "O32": [3.51, 4.7, 8.65], "O35": [0.43, 2.87, 8.76], "O36": [5.67, 4.07, -0.48], "O38": [5.37, 8.38, 7.83], "O39": [2.65, -0.48, 8.61], "O40": [5.69, 2.55, 7.86], "O41": [6.23, 6.13, 9.21], "O42": [5.45, 0.86, 10.1], "O43": [4.89, 3.09, 4.96], "O44": [2.28, 5.18, 1.37], "O45": [8.32, 0.39, 11.12], "O47": [-0.15, 0.14, 8.08], "O49": [2.91, 2.23, 7.84], "O51": [1.87, 8.15, 0.72], "O52": [6.45, 4.92, 6.74], "O53": [8.86, 4.04, 7.54], "O54": [1.97, 7.01, 7.32], "O56": [5.71, 8.87, 10.44], "O59": [7.78, 6.61, 1.61], "O60": [3.46, 7.52, 9.56], "O61": [6.08, 4.6, 2.91], "O62": [3.94, 3.06, 2.25], "O63": [1.99, 1.25, 1.86], "Sc64": [10.38, 7.44, 4.51], "Sc66": [9.57, 1.85, 1.12], "Sc67": [6.82, 0.83, 8.16], "Sc68": [2.75, 9.36, 3.66], "Sc70": [5.92, 2.59, 3.06], "Sc71": [9.23, 7.84, 0.73], "Sc72": [4.46, 9.87, 9.04], "Sc73": [4.28, 2.89, 9.27], "Sc75": [9.66, 9.98, 2.91], "Sc76": [8.67, 1.75, 4.81], "Sc77": [4.22, 1.5, 6.3], "Sc78": [4.49, 6.46, 8.17], "Sc79": [2.99, 3.45, 4.28], "Sc80": [1.31, 10.32, 0.72], "Sc81": [5.54, 5.18, 4.98], "Sc82": [6.52, 5.93, 0.01], "Sc83": [9.68, 2.21, 7.68], "Sc84": [7.46, 7.84, 3.41], "Sc85": [6.86, 2.45, -0.11], "Sc86": [10.22, 4.36, 10.21], "Sc87": [0.96, 6.6, 1.9], "Sc88": [4.88, 9.04, 5.94], "Sc89": [7.2, 7.99, 8.69], "Sc90": [1.62, 9.01, 7.25], "Sc91": [6.97, 10.2, 0.36], "Sc92": [7.11, 4.07, 8.51], "Sc94": [9.74, 9.96, 9.63], "Sc95": [1.52, 1.13, 9.17], "Sc96": [1.57, 6.96, 9.85], "Sc97": [8.26, 5.41, 6.18], "Sc98": [4.21, 5.13, 2.01], "Sc99": [3.96, 8.43, 0.42], "Sc100": [0.87, 1.28, 4.07], "Sc101": [1.86, 4.06, 7.72], "Sc102": [3.82, 1.28, 0.9], "Sc104": [10.48, 6.85, 7.64], "Sc105": [2.65, 6.57, 5.41], "O106": [2.89, 2.14, 10.64]}}]}